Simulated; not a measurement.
{"formula": "YFeGe2", "space_group": "Pnma", "property": "magnetocrystalline anisotropy and orbital moments", "method": {"name": "r²SCAN with spin–orbit coupling, in the projected form, by second variation, summed by tetrahedra, without the spins' canting", "program": "dft", "known_error": "On 20 ferromagnetic metals in our tests, given their measured structures and orders, it had the measured easy direction for 16 and the anisotropy constant within a factor of two for 10, but another order can reverse its sign. r²SCAN has no unique form for spins that can tilt. On 60 random magnets with small cells, in the DFT code but with smearing, older PAW data and coarser k-meshes, the spin–orbit part in its multicollinear form, which we trust less, differed from the projected form's by a median of 21%, and had the other sign for 6."}, "notes": ["These values belong to the calculated collinear order, which may well not be the real one, and another order would have others.", "The anisotropy is for 0 K, and includes the dipolar energy. We haven't tested the orbital moments against measurements.", "The remaining notes are on the crystal's structure and ground state.", "r²SCAN puts the magnetic metals Cr, Fe and Co too low in energy beside many of their compounds, so one that has been made can seem unstable, most of all where that element is among its competing phases.", "r²SCAN can give a metal moments that are too large, or that the real one lacks, and can choose the wrong order."], "structure": {"cell": {"a": 7.277, "b": 3.914, "c": 10.158}, "sites": [["Y", "4c", 0.1457, 0.25, 0.1342], ["Fe", "4c", 0.4885, 0.25, 0.8955], ["Ge", "4c", 0.1514, 0.25, 0.8106], ["Ge", "4c", 0.219, 0.25, 0.4375]], "relaxed_in": "r²SCAN", "starting_structure": "a calculated one from the Alexandria database"}, "values": {"anisotropy_constant_MJ_per_m3": 0.25, "anisotropy_energy_meV_per_magnetic_atom": 0.11, "easy_axis": "b", "hard_axis": "a", "direction_is_clear_of_the_k_point_error": true, "orbital_moments_μB": {"spins along b": {"Y": -0.004, "Fe": 0.081}, "spins along c": {"Y": -0.007, "Fe": 0.072}}}, "ground_state": {"method": "r²SCAN", "program": "dft", "energy_above_hull_meV_per_atom": 52, "magnetic_order": "antiferromagnetic"}, "notes_on_the_results": {"notes": ["In the calculated order, spins are parallel out to 3.91 Å, and opposed in all of the Fe–Fe pairs at 4.69 Å and in all at 6.11 Å. The real crystal's pattern can be another.", "Spin–orbit coupling is added to the collinear state by second variation. In r²SCAN the spin moments within atomic spheres are Y ±0.04, Fe ±2.53 μB.", "The easiest direction is b. Spins along c cost 0.112 meV per magnetic atom more, and along a, the hardest, 0.399. The barrier between the first two is K = 0.248 MJ/m³, to within about 0.018 from the k-points and how they are summed.", "In meV per magnetic atom, the energy along c less that along b is made of +0.073 from spin–orbit coupling in second variation with smearing, +0.016 from removing the smearing and +0.023 from the dipolar fields between the atoms (without a sample's shape). Half the change in each element's spin–orbit energy is Y +0.008, Fe −0.042, Ge +0.111. That splits what two elements cause together equally between them, and would add up to the first part if second order were exact.", "Orbital moments are means over a site's atoms, projected on orthogonalised (Löwdin) atomic orbitals, in second variation, and positive where parallel to the atom's spin.", "The dipolar part is summed over the spin density of the run without spin–orbit coupling. It leaves out each atom's field on itself, taking an atom to be all the points that lie nearest to it. With touching spheres as the atoms, it would be +0.024 meV per magnetic atom, in place of +0.023.", "In its projected form, r²SCAN sees the spin density only along the direction that is being tested, so a tilt of the spins away from that direction has no exchange field. Symmetry lets the spins cant when they lie along some of these directions. The projected form leaves out the energy of that canting, which can exceed the whole anisotropy, and reverse its sign.", "The finest k-mesh has 1,440 points. The directions' energies are summed on it by tetrahedra, which have no smearing but converge more slowly with the k-mesh. The density, the spin and orbital moments and the elements' shares have a Gaussian smearing of 0.1 eV. The PAW data and the cutoff, of 561 eV, are the defaults of the DFT code."]}, "run_times": {"this_property": ["r²SCAN single point (16 atoms, 180 k-points, spin-polarised): 44 s on 8 vCPUs (Intel Xeon).", "NumPy and SciPy, dipolar sum over the spin density: 9 s on 8 vCPUs (Intel Xeon).", "r²SCAN single point with force-theorem magnetic anisotropy, continued from the converged state (16 atoms, 180 k-points, 1,440-point k-mesh for the non-self-consistent bands, spin-polarised): 8.6 min on 8 vCPUs (Intel Xeon).", "Together these used 76 vCPU-minutes."]}}